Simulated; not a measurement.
{"formula": "BaClF", "space_group": "P4/nmm", "property": "large polarons", "method": {"name": "r²SCAN, by Fröhlich's model and Feynman's solution of it, from the band masses, the Born charges and the vibrations at Γ", "program": "dft", "known_error": "In our tests on six simple semiconductors and halides, the electrons' coupling lay within 20% of the value that follows from measurements in five (listed by Devreese, arXiv:cond-mat/0004497) and was half of it in CuCl (whose measured phonon we took from memory), and holes, edges of d or f bands and compounds of Pb, Bi or Po weren't tested."}, "notes": ["Masses are in electron masses, at the polar phonons' energy from each band edge, and α is the Fröhlich coupling. The model leaves out short-range forces, which can trap a carrier whatever its α.", "The remaining notes are on the crystal's structure and ground state.", "The gap of a halide in r²SCAN is typically 25 to 35% too narrow, by our tests."], "caution": "Some of these results are doubtful; see the notes after them.", "values": {"electron_frohlich_coupling": 3.68, "electron_polaron_binding_meV": 125, "electron_polaron_mass_m_e": 1.3, "hole_frohlich_coupling": 7.51, "hole_polaron_binding_meV": null, "hole_polaron_mass_m_e": null, "mean_longitudinal_polar_phonon_meV": 32}, "structure": {"origin_choice": 2, "cell": {"a": 4.405, "c": 7.24}, "sites": [["Ba", "2c", 0.25, 0.25, 0.2039], ["Cl", "2c", 0.25, 0.25, 0.6495], ["F", "2a", 0.75, 0.25, 0]], "relaxed_in": "r²SCAN", "starting_structure": "a measured one from the Crystallography Open Database"}, "ground_state": {"method": "r²SCAN", "program": "dft", "energy_above_hull_meV_per_atom": 0, "magnetic_order": "none"}, "notes_on_the_results": {"notes": ["ε∞ is 2.81 and ε₀ is 8.30, and 1/ε∞ − 1/ε₀, as a mean over directions, is 0.235. The longitudinal polar modes that screen most lie between 20 and 41 meV.", "Electrons, at Γ: the conductivity mass is 0.56, and α uses ⟨√m⟩² = 0.57. Summed over the polar modes, α is 3.68, and with a mean phonon of 32 meV the length √(ħ/2mω) is 14.4 Å. The polaron is bound by 125 meV, and its mass is 1.3.", "Holes, at Γ: the conductivity mass is 2.1, and α uses ⟨√m⟩² = 2.4. Summed over the polar modes, α is 7.51, and with a mean phonon of 32 meV the length √(ħ/2mω) is 7.0 Å. The polaron is bound by 287 meV, and its mass is 160. With the band's anisotropy, the coupling is taken to add to the polaron's mass as α = 9.35 would in a round band. By direction and band, the masses run from about 0.82 to 4.2 or more, so one mass stands for them only roughly. The polaron's binding and mass count as no value, since so strongly coupled a carrier may well trap itself and hop, which a large polaron's model doesn't describe."]}, "run_times": {"this_property": ["r²SCAN DFPT Γ-point phonons, permittivity and Born charges with their ground state (6 atoms, 64 k-points, further k-points of its own for the field's response): 35 s on 4 vCPUs (Intel Xeon).", "r²SCAN single point with band energies (6 atoms, 64 k-points, bands at 49 k-points): 11 s on 4 vCPUs (Intel Xeon).", "Together these used 3.1 vCPU-minutes."]}}